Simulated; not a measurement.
{"formula": "CaMgPd", "space_group": "P-62m", "property": "Bader charges", "method": {"name": "r²SCAN, with Bader's analysis of the density", "program": "our DFT code", "known_error": "In our tests on over 100 crystals, our DFT code's and VASP's mean charges of an element differed by 0.01 e in the median, and by about 0.3 e at most, in perchlorates, where our DFT code's match a calculation with all the electrons."}, "notes": ["Sites are numbered by element in the order of the structure's list, and are given only where an element's atoms differ by 0.05 e or more.", "A Bader charge is not an oxidation state: in a salt it's usually smaller, and in an alloy it also counts how the atoms share the space.", "Our own script averages the atoms' charges, and gives any maximum of the density on a bond between two like atoms of a non-metal or metalloid to those atoms.", "Electrons between the atoms, as in an electride, count as an atom's unless the density has a maximum there."], "caution": "The crystal's structure or ground state is in some doubt; see the notes after the results.", "values": {"mean_charges_e": {"Ca": 1.33, "Mg": 1.27, "Pd": -2.6}, "charges_of_unlike_sites_e": {"Pd1": -3.16, "Pd2": -2.32}, "mean_basin_volumes_Å3": {"Ca": 14.7, "Mg": 9.6, "Pd": 42.6}}, "structure": {"cell": {"a": 7.37, "c": 4.265}, "sites": [["Ca", "3f", 0.4141, 0, 0], ["Mg", "3g", 0.7568, 0, 0.5], ["Pd", "1a", 0, 0, 0], ["Pd", "2d", "1/3", "2/3", 0.5]], "relaxed_in": "r²SCAN", "starting_structure": "a calculated one from the Open Quantum Materials Database"}, "ground_state": {"method": "r²SCAN", "program": "our DFT code", "energy_above_hull_meV_per_atom": 9, "magnetic_order": "none"}, "notes_on_the_results": {"notes": ["The remaining notes are on the crystal's structure and ground state.", "The crystal lies 9 meV per atom above another structure of this formula, one from the Materials Project in space group Pnma."]}, "run_times": {"this_property": ["Our DFT code, r²SCAN single point with Bader charges (9 atoms, 588 k-points): 21 s on 4 vCPUs (AMD EPYC)."]}}